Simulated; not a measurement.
{"formula": "SrNi3Si2", "space_group": "P6_3/mmc", "property": "relaxed structure and formation energy", "method": {"name": "r²SCAN", "program": "dft", "known_error": "On alloys and other crystals with few anions or none in our tests, it missed measured formation enthalpies by 0.05 eV per atom and volumes by 1.5% on average. Its competing phases and elements may have used any of our builds. Put on one zero, their energies agreed within 0.13 meV per atom in nine of ten, but about one magnetic run in fifty ended in another state."}, "notes": ["A learned potential took the relaxation's first steps, and DFT finished it. No distortion of lower symmetry was looked for, except any that an order of spins or orbitals brings, so the crystal may be unstable against one.", "The hull is built from a list of measured and predicted phases of these elements, in the same method. Most of those were relaxed by a learned potential and then loosely by DFT, which in a few left the potential's cell as it was.", "In our tests the cohesive energies of 22 transition metals missed by 0.4 eV per atom on average, and a compound carries its elements' errors in proportion.", "The states at the Fermi level are averaged over about 0.1 eV.", "A label such as Ni1 counts that element's sites, in the structure's order.", "The formation energy is relative to fcc Sr (ferromagnetic in r²SCAN, unlike the real metal; the moments lower that metal by about 8 meV per Sr atom), ferromagnetic fcc Ni and diamond Si.", "Our list of phases has no other structure of this formula, so none was compared."], "structure": {"cell": {"a": 3.929, "c": 14.15}, "sites": [["Sr", "2b", 0, 0, 0.25], ["Ni", "2a", 0, 0, 0], ["Ni", "4f", "1/3", "2/3", 0.0776], ["Si", "4f", "1/3", "2/3", 0.5855]], "relaxed_in": "r²SCAN", "before_relaxation": {"source": "a calculated one from the Open Quantum Materials Database", "space_group": "P6_3/mmc", "cell": {"a": 3.959, "c": 14.127}, "sites": [["Sr", "2b", 0, 0, 0.25], ["Ni", "2a", 0, 0, 0], ["Ni", "4f", "1/3", "2/3", 0.0797], ["Si", "4f", "1/3", "2/3", 0.5858]]}}, "values": {"formation_energy_eV_per_atom": -0.551, "energy_above_hull_meV_per_atom": 27, "cohesive_energy_eV_per_atom": 4.73, "band_gap_eV": 0.0, "states_at_fermi_level_per_eV_per_atom": 0.46, "unenhanced_sommerfeld_coefficient_mJ_per_K2_per_mol_of_atoms": 1.08, "density_g_per_cm3": 5.62, "volume_Å3_per_atom": 15.77, "magnetic_order": "none", "dimensions_of_bonding": 3, "is_polar": false, "nearest_neighbours_Å": {"Ni–Si": 2.27, "Ni–Ni": 2.52, "Sr–Si": 3.25}, "neighbours": {"Sr": "6 Si at 3.25 Å, 8 Ni (6 at 3.33 and 2 at 3.54 Å) and 6 Sr at 3.93 Å", "Ni1": "6 Ni at 2.52 Å, 6 Si at 2.57 Å and 2 Sr at 3.54 Å", "Ni2": "4 Si (3 at 2.27 and 1 at 2.31 Å), 3 Ni at 2.52 Å and 3 Sr at 3.33 Å [3 more Ni at 3.16 Å]", "Si": "7 Ni (3 at 2.27, 1 at 2.31 and 3 at 2.57 Å) and 3 Sr at 3.25 Å"}, "shortest_distances_of_other_pairs_Å": {"Si–Si": 3.32}, "lowest_mixture_of_other_formulas": [{"formula": "SrNi5Si3", "space_group": "Cmcm", "share_of_atoms": 0.75, "formation_energy_eV_per_atom": -0.587, "structure_is_from": "Alexandria"}, {"formula": "SrNiSi", "space_group": "P2_13", "share_of_atoms": 0.25, "formation_energy_eV_per_atom": -0.552, "structure_is_by_analogy": true}], "energy_above_that_mixture_meV_per_atom": 27}, "notes_on_the_results": {"notes": ["The relaxed crystal is itself among the listed phases, one built by analogy with a form of SrNi₃Ge₂.", "No lower state came from starting with parallel or opposed spins."]}, "run_times": {"relaxation_and_ground_state": ["The learned potential PET-OMat, first guess at the structure, which DFT may not use (12 atoms): 9 s on 4 vCPUs (AMD EPYC).", "r²SCAN single point, 9 runs (12 atoms): from 8 s (243 k-points, light settings) to 20 s (676 k-points) on 4 vCPUs (AMD EPYC), summing to 2.0 min.", "r²SCAN single point, 3 runs (24 atoms, spin-polarised, light settings): from 21 s to 23 s (both of those: 150 k-points) on 16 vCPUs (AMD EPYC), summing to 66 s.", "r²SCAN relaxation (12 atoms, 300 k-points, 6 steps): 9 s on 16 vCPUs (AMD EPYC).", "r²SCAN single point with band energies (12 atoms, 300 k-points, bands at 123 k-points): 11 s on 16 vCPUs (AMD EPYC).", "Together these used 32 vCPU-minutes."]}}